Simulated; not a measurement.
{"material": "amorphous SiO₂/largely crystalline HfO₂ with an oxide layer of 75% Dy and 25% Sn", "family": "dipole layers between amorphous silica and largely crystalline hafnia", "design": {"dopant": "Dy", "codopant": "Sn", "share": 25}, "added_cations_1e14_per_cm2": {"Dy": 5.44, "Sn": 1.81}, "method": "Learned potentials made this structure. NEP89 quenched the two films, and PET-MAD relaxed them, and then, with every mass set to 25 u, melted the middle of the stack at 5000 K, held it at 3200 K for 4.5 ps, cooled it to 1400 K in 9 ps and then to 100 K, and relaxed it. r²SCAN in our DFT code at 500 eV (PAW, Γ point, dipole correction) then relaxed it for up to 12 steps, towards 0.12 eV/Å. Atoms tagged 0 stayed where the potentials put them, and those tagged 2 moved as one body. The undoped stacks' and crystalline oxides' values were calculated beforehand in our DFT code, with the same PAW files. A threshold shift is the vacuum step of a blank, which is the same stack with a layer of HfO₂, less this stack's. The learned potential is poor for open 4f shells, so it melted Y in place of Dy, and only the DFT relaxation tells the two apart. There Dy is trivalent, with its 4f electrons held in the core, so their levels are left out of the gap.", "check_against_measurements": "This method missed its check: for six elements, differences between mean shifts were 0.32 V off, where 0.25 was allowed and predicting no change gives 0.44. That supports a large change's direction, and not its size. The other quantities are unchecked. Measured with Dy alone, in other stacks: about −0.25 V from a 1 nm cap, of which an unknown share reached the interface (Van Elshocht et al., Journal of Vacuum Science and Technology B 27, 209, 2009). No measured shift was compared for Sn.", "limits": "There is no silicon channel, gate metal or fixed charge, and the layer was put at the interface by hand. The potentials have no explicit long-range electrostatics. PET-MAD's energies favour large dipoles more than r²SCAN's do, so it probably exaggerates differences between layers. The slab's free faces can set its gap. The melt's height is fixed by an assumed volume for each oxide, which the added thickness mostly repeats.", "note": "This is one small glass. Its step scatters from glass to glass by 0.6 to 1.2 V, depending on the layer, so only the mean of many is a prediction. A state's shares are as our DFT code divides it among the atoms, and another division would give other shares.", "caution": "Some of these results are doubtful; see the notes after them.", "zero_of_the_shifts": "The blank only adds HfO₂ to HfO₂, which should shift nothing, yet its vacuum step lies 0.26 ± 0.05 V from that of the stack with no layer, for an unknown cause. So the zero of these shifts is unsure by about that much, and those from the blank were mostly more negative than the measured ones. This layer's mean shift is negative from the blank and positive from the stack with no layer, so the calculation doesn't show which way it moves a threshold.", "threshold_shift_of_all_cells_V": {"mean": -0.245, "standard_error": 0.073, "cells": 123, "mean_from_the_stack_with_no_layer": 0.01}, "r2SCAN": {"vacuum_step_hafnia_less_silica_eV": -0.548, "slab_gap_eV": 3.62, "highest_filled_state_shares": {"O": 0.94, "Si": 0.0, "Hf": 0.06, "Dy": 0.0, "Sn": 0.0}, "lowest_empty_state_shares": {"O": 0.55, "Si": 0.03, "Hf": 0.22, "Dy": 0.04, "Sn": 0.17}, "threshold_shift_V": 0.094, "largest_force_left_eV_per_angstrom": 0.148, "dopants": {"Dy": {"effective_coordination_number": 5.18, "oxygen_bond_angstrom": 2.249, "share_of_its_oxygens_on_Si": 0.62, "share_of_its_oxygens_on_Hf": 0.42}, "Sn": {"effective_coordination_number": 5.73, "oxygen_bond_angstrom": 2.055, "share_of_its_oxygens_on_Si": 0.5, "share_of_its_oxygens_on_Hf": 0.58}}, "Si_O_Si_bridges": 39, "oxygens_on_one_Si": 18, "O_O_bonds": 0}, "structure_from_the_learned_potentials": {"cell_angstrom": [10.5, 10.5, 30.0], "elements": "O O Si Si Si O O O Si O O Si O O Si O Si O Si Si O O O O O Si O Si O O O O Si O Si Si O O Si O O O O Si O O O O O O Si O O Si O O O O O O Si O Si O Si Si O O O Si Si O O O O O O O Hf O O Hf O Hf O Hf Hf O Hf O Hf Hf O O Hf O O O Hf O O O O O O Hf O O Hf O O Hf O O Hf O Hf O Hf O Hf Hf Hf O Hf O Hf O O O Hf O O O O O O O O O Hf O O Hf O Dy O O Dy Sn O O Dy O Sn O O O Dy Dy O O O Dy O", "tags": "111000111001100110111010000111100000001000100111101011110011111010111000221111211121221112211211222122211221112111112111122122111212121122111112111111111111111111111", "positions_angstrom": [[5.824, 0.136, 11.546], [9.697, 0.77, 10.873], [0.788, 6.222, 11.325], [5.177, 0.056, 7.212], [10.236, 8.836, 7.598], [8.065, 0.122, 8.911], [5.503, 4.483, 11.013], [1.902, 0.089, 10.924], [2.445, 2.426, 16.741], [1.141, 4.42, 7.991], [4.697, 5.555, 6.031], [4.758, 5.17, 9.765], [2.207, 8.432, 15.595], [2.021, 5.082, 5.627], [1.091, 3.98, 6.425], [3.695, 8.902, 11.715], [6.383, 0.866, 12.884], [6.965, 6.523, 7.175], [9.116, 10.083, 10.028], [3.763, 7.311, 11.526], [0.926, 6.141, 9.715], [5.476, 10.496, 8.775], [8.136, 6.756, 9.617], [4.266, 1.364, 6.813], [8.49, 2.088, 7.182], [3.159, 6.142, 6.157], [2.283, 10.496, 5.841], [5.399, 0.897, 10.125], [0.938, 2.052, 17.066], [1.436, 2.625, 10.37], [4.466, 6.659, 12.836], [9.384, 10.019, 6.802], [2.674, 8.983, 6.355], [4.204, 9.258, 6.932], [2.622, 1.268, 6.825], [8.585, 3.684, 6.838], [8.774, 4.814, 8.019], [2.877, 6.382, 7.744], [2.314, 1.374, 9.978], [6.706, 0.15, 6.606], [2.934, 7.616, 5.473], [1.292, 8.655, 7.187], [1.397, 9.033, 13.062], [8.154, 0.487, 7.333], [1.854, 2.555, 6.247], [8.332, 9.03, 10.975], [3.216, 4.685, 9.64], [5.721, 0.472, 14.376], [3.322, 3.965, 12.996], [9.471, 7.399, 7.405], [6.558, 3.286, 11.278], [7.084, 4.106, 6.248], [7.536, 6.998, 12.323], [0.94, 8.834, 14.616], [6.408, 2.174, 10.092], [7.971, 1.004, 12.981], [10.009, 3.853, 5.992], [5.543, 4.683, 8.395], [3.153, 0.433, 13.36], [9.988, 7.124, 11.612], [8.436, 7.419, 11.078], [8.053, 3.732, 11.44], [2.525, 9.94, 12.245], [2.164, 1.002, 8.385], [3.831, 5.418, 13.633], [2.068, 5.464, 8.808], [10.462, 7.569, 14.899], [3.92, 1.528, 10.263], [5.926, 2.485, 12.681], [8.352, 6.4, 8.037], [6.032, 5.204, 6.921], [10.206, 9.215, 9.178], [9.507, 3.285, 22.882], [2.002, 10.146, 22.263], [7.667, 8.93, 21.084], [0.15, 2.359, 13.433], [4.21, 5.558, 16.941], [6.703, 7.506, 15.798], [3.444, 8.546, 22.712], [8.542, 10.19, 17.848], [7.743, 4.478, 20.702], [9.113, 4.216, 16.247], [10.086, 8.629, 24.527], [6.042, 3.646, 21.676], [2.032, 1.551, 24.188], [3.213, 1.509, 22.525], [6.086, 5.618, 16.128], [2.751, 5.243, 20.536], [6.67, 2.975, 18.084], [4.261, 3.328, 22.678], [8.819, 1.366, 22.678], [1.619, 10.148, 20.267], [0.257, 8.539, 20.01], [6.943, 4.702, 23.423], [6.215, 10.482, 21.605], [8.741, 3.0, 18.189], [9.898, 6.979, 22.641], [7.345, 7.692, 24.453], [6.069, 6.566, 23.502], [0.449, 10.298, 15.099], [10.012, 10.12, 22.387], [1.637, 3.501, 22.389], [2.113, 8.597, 24.342], [4.786, 9.044, 16.933], [3.534, 1.261, 16.423], [0.759, 6.872, 24.102], [1.856, 6.761, 22.403], [2.543, 1.468, 20.582], [3.848, 5.09, 18.834], [8.967, 1.996, 15.866], [2.025, 4.976, 24.411], [4.068, 1.501, 19.107], [8.162, 0.78, 20.63], [2.977, 10.255, 18.746], [9.444, 0.855, 14.277], [3.078, 3.125, 18.118], [8.852, 5.189, 22.643], [7.584, 6.761, 22.075], [8.972, 9.601, 19.768], [7.948, 5.256, 15.112], [1.356, 6.751, 20.363], [3.156, 5.122, 22.703], [0.644, 3.334, 24.083], [2.243, 6.775, 11.714], [8.515, 8.489, 23.048], [10.028, 1.369, 24.37], [4.01, 8.444, 18.636], [10.263, 5.576, 20.482], [5.467, 9.212, 19.82], [7.512, 10.282, 23.046], [8.748, 5.502, 19.187], [10.048, 5.16, 24.423], [0.037, 0.538, 19.365], [5.529, 8.337, 22.265], [5.225, 5.663, 21.655], [5.082, 1.536, 20.832], [4.074, 6.712, 23.763], [4.44, 10.47, 22.95], [5.28, 3.675, 19.428], [6.065, 3.296, 16.268], [6.336, 7.382, 20.548], [6.933, 2.1, 22.512], [2.575, 3.3, 15.4], [0.82, 10.219, 23.976], [5.83, 1.189, 18.131], [9.998, 2.791, 11.26], [5.041, 6.717, 19.128], [0.549, 4.808, 12.122], [6.898, 9.656, 16.386], [1.398, 3.946, 13.762], [8.018, 7.326, 19.257], [2.46, 5.803, 14.426], [4.656, 2.698, 14.568], [0.231, 4.638, 15.241], [9.747, 1.324, 17.698], [8.341, 9.623, 14.831], [5.114, 4.902, 14.485], [10.004, 5.509, 17.548], [8.315, 7.375, 14.235], [1.399, 6.372, 16.251], [7.285, 5.011, 17.72], [2.903, 8.39, 20.652], [2.335, 6.844, 18.459], [3.704, 9.977, 15.231], [4.554, 6.765, 10.205]]}, "structure_after_r2SCAN": {"cell_angstrom": [10.5, 10.5, 30.0], "elements": "O O Si Si Si O O O Si O O Si O O Si O Si O Si Si O O O O O Si O Si O O O O Si O Si Si O O Si O O O O Si O O O O O O Si O O Si O O O O O O Si O Si O Si Si O O O Si Si O O O O O O O Hf O O Hf O Hf O Hf Hf O Hf O Hf Hf O O Hf O O O Hf O O O O O O Hf O O Hf O O Hf O O Hf O Hf O Hf O Hf Hf Hf O Hf O Hf O O O Hf O O O O O O O O O Hf O O Hf O Dy O O Dy Sn O O Dy O Sn O O O Dy Dy O O O Dy O", "tags": "111000111001100110111010000111100000001000100111101011110011111010111000221111211121221112211211222122211221112111112111122122111212121122111112111111111111111111111", "positions_angstrom": [[5.936, 0.135, 11.418], [9.788, 0.67, 10.956], [0.814, 6.254, 11.292], [5.177, 0.056, 7.212], [10.236, 8.836, 7.598], [8.065, 0.122, 8.911], [5.563, 4.542, 10.97], [1.99, 0.159, 10.963], [2.581, 2.412, 16.543], [1.141, 4.42, 7.991], [4.697, 5.555, 6.031], [4.761, 5.231, 9.756], [2.486, 8.411, 15.462], [2.021, 5.082, 5.627], [1.091, 3.98, 6.425], [3.663, 8.944, 11.96], [6.57, 0.841, 12.733], [6.965, 6.523, 7.175], [9.117, 10.063, 10.033], [3.754, 7.378, 11.546], [0.944, 6.212, 9.685], [5.476, 10.496, 8.775], [8.145, 6.75, 9.602], [4.266, 1.364, 6.813], [8.49, 2.088, 7.182], [3.159, 6.142, 6.157], [2.283, 10.496, 5.841], [5.448, 0.954, 10.07], [1.013, 2.256, 16.753], [1.48, 2.661, 10.279], [4.573, 6.64, 12.717], [9.384, 10.019, 6.802], [2.674, 8.983, 6.355], [4.204, 9.258, 6.932], [2.622, 1.268, 6.825], [8.585, 3.684, 6.838], [8.774, 4.814, 8.019], [2.877, 6.382, 7.744], [2.375, 1.408, 9.955], [6.706, 0.15, 6.606], [2.934, 7.616, 5.473], [1.292, 8.655, 7.187], [1.216, 9.464, 13.224], [8.154, 0.487, 7.333], [1.854, 2.555, 6.247], [8.321, 9.005, 10.958], [3.219, 4.72, 9.668], [5.96, 0.338, 14.192], [3.528, 3.893, 12.758], [9.471, 7.399, 7.405], [6.629, 3.335, 11.168], [7.084, 4.106, 6.248], [7.519, 6.89, 12.261], [1.076, 8.848, 14.799], [6.442, 2.237, 9.968], [8.139, 1.033, 12.83], [10.009, 3.853, 5.992], [5.543, 4.683, 8.395], [3.278, 0.587, 13.407], [9.969, 7.088, 11.661], [8.406, 7.396, 11.061], [8.127, 3.78, 11.296], [2.56, 10.106, 12.346], [2.164, 1.002, 8.385], [4.081, 5.31, 13.463], [2.068, 5.464, 8.808], [10.747, 7.473, 14.954], [3.972, 1.584, 10.237], [6.075, 2.448, 12.534], [8.352, 6.4, 8.037], [6.032, 5.204, 6.921], [10.206, 9.215, 9.178], [9.903, 3.036, 22.53], [2.397, 9.897, 21.912], [8.079, 8.674, 20.738], [0.488, 2.187, 13.112], [4.637, 5.337, 16.664], [7.212, 7.177, 15.513], [3.84, 8.297, 22.36], [8.775, 9.815, 17.418], [8.121, 4.207, 20.342], [9.494, 3.785, 15.966], [10.482, 8.381, 24.175], [6.421, 3.407, 21.321], [2.428, 1.302, 23.836], [3.609, 1.261, 22.174], [6.484, 5.304, 15.845], [3.135, 5.023, 20.241], [6.996, 2.632, 17.756], [4.657, 3.079, 22.326], [9.214, 1.118, 22.326], [1.961, 9.883, 19.904], [0.6, 8.262, 19.699], [7.338, 4.453, 23.071], [6.61, 10.258, 21.246], [9.006, 2.44, 17.692], [10.294, 6.731, 22.289], [7.74, 7.444, 24.102], [6.465, 6.317, 23.15], [0.521, 10.217, 15.488], [10.408, 9.872, 22.035], [2.033, 3.253, 22.037], [2.509, 8.349, 23.99], [5.224, 8.802, 16.598], [3.59, 1.152, 16.319], [1.154, 6.623, 23.75], [2.251, 6.513, 22.052], [2.821, 1.227, 20.242], [4.226, 4.886, 18.548], [9.296, 1.655, 15.297], [2.42, 4.728, 24.06], [4.309, 1.346, 18.776], [8.576, 0.501, 20.253], [3.353, 9.998, 18.424], [9.801, 0.494, 13.694], [3.268, 3.046, 17.904], [9.248, 4.941, 22.291], [7.983, 6.511, 21.73], [9.315, 9.328, 19.334], [8.276, 4.816, 14.816], [1.712, 6.504, 20.048], [3.551, 4.874, 22.351], [1.04, 3.085, 23.731], [2.203, 6.926, 11.732], [8.91, 8.24, 22.696], [10.424, 1.12, 24.018], [4.444, 8.235, 18.339], [10.621, 5.315, 20.191], [5.885, 8.976, 19.493], [7.907, 10.034, 22.694], [9.128, 5.246, 18.863], [10.444, 4.911, 24.071], [0.434, 0.148, 18.767], [5.924, 8.089, 21.913], [5.625, 5.42, 21.304], [5.368, 1.255, 20.49], [4.47, 6.464, 23.412], [4.836, 10.221, 22.598], [5.617, 3.411, 19.112], [6.284, 3.049, 15.986], [6.744, 7.144, 20.214], [7.319, 1.827, 22.094], [2.825, 3.258, 15.197], [1.216, 9.97, 23.624], [6.02, 0.937, 17.789], [10.052, 2.795, 11.153], [5.435, 6.502, 18.815], [0.647, 4.796, 11.999], [7.307, 9.33, 15.855], [1.649, 3.809, 13.502], [8.408, 7.065, 18.896], [2.732, 5.695, 14.262], [4.813, 2.563, 14.388], [0.458, 4.553, 14.878], [10.128, 0.834, 17.04], [8.791, 9.28, 14.242], [5.406, 4.743, 14.192], [10.399, 5.123, 17.278], [8.779, 6.873, 13.976], [1.676, 6.141, 16.073], [7.714, 4.645, 17.411], [3.279, 8.15, 20.301], [2.698, 6.573, 18.155], [4.024, 9.897, 15.169], [4.495, 6.842, 10.175]]}, "notes_on_the_results": {"known_limit": "Where our DFT code holds a lanthanide's 4f shell in the core, it uses pslibrary's PAW files with an added f projector. That projector was set by agreement with VASP, so a repeat in VASP isn't wholly independent. "}, "run_times": ["melt and quench of 2 cells with the learned potential PET-MAD, 64 runs (165 atoms): 2,145 to 5,283 s each on 4 vCPUs (AMD EPYC, Intel Xeon).", "r²SCAN relaxation in our DFT code, 126 runs (165 atoms): 118 to 1,327 s each on 16 vCPUs (AMD EPYC, Intel Xeon).", "HSE06 single point in our DFT code, 4 runs (165 atoms): 868 to 1,175 s each on 16 vCPUs (AMD EPYC, Intel Xeon)."]}